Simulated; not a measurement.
{"formula": "Rb2MoBrCl6", "space_group": "P1", "property": "band gap", "method": {"name": "HSE06, without phonons or spin–orbit coupling", "program": "dft", "known_error": "In our one test on a magnet of a 4d or 5d metal HSE06's gap was about 2 eV wider than the measured one, and in 44 magnetic insulators of 3d metals it missed by 0.7 eV on average."}, "notes": ["The least direct gap is taken within one spin.", "HSE06's band edges were sought on its k-mesh, at points where the ground state's bands lie at or near their edges, and where its own levels pointed to a narrower gap. So a place that symmetry doesn't fix is usually taken from those bands, and is only rough.", "An atomic sphere holds only a third to three quarters of a 4d or 5d ion's spin.", "Coordinates of k are in the reciprocal axes of the conventional cell.", "The remaining notes are on the crystal's structure and ground state.", "r²SCAN+U+rVV10 can choose the wrong magnetic order, or give one to a crystal that really has none."], "caution": "The crystal's structure or ground state is in some doubt; see the notes after the results.", "structure": {"cell": {"a": 6.136, "b": 6.641, "c": 8.073, "alpha": 90.15, "beta": 71.46, "gamma": 89.67}, "sites": [["Rb", "1a", 0, 0, 0], ["Rb", "1a", 0.315, 0.452, 0.2884], ["Mo", "1a", 0.5346, 0.9154, 0.5465], ["Br", "1a", 0.9003, 0.5076, 0.0869], ["Cl", "1a", 0.1879, 0.7315, 0.6423], ["Cl", "1a", 0.333, 0.2191, 0.6469], ["Cl", "1a", 0.5731, 0.8829, 0.833], ["Cl", "1a", 0.4731, 0.9542, 0.2661], ["Cl", "1a", 0.7361, 0.6099, 0.4606], ["Cl", "1a", 0.8841, 0.0914, 0.4402]], "relaxed_in": "r²SCAN+U+rVV10 (U = 2.7 eV on Mo)", "starting_structure": "a calculated one from the Alexandria database"}, "values": {"band_gap_eV": 1.05, "gap_type": "indirect, but nearly direct", "valence_top_at": "near k = (0.04, −0.39, 0.34)", "conduction_bottom_at": "zone-boundary point k = (0, 0.5, −0.5)", "least_direct_gap_eV": 1.06, "least_direct_gap_at": "near k = (0.04, −0.39, 0.34)", "sizes_of_the_largest_moments_within_atomic_spheres_μB": {"Mo": 1.12, "Br": 0.34, "Cl": 0.18}}, "ground_state": {"method": "r²SCAN+U+rVV10", "program": "dft", "energy_above_hull_meV_per_atom": 141, "band_gap_eV": 0.55, "magnetic_order": "ferromagnetic", "kind_of_order_is_decided_in_this_method": false}, "notes_on_the_results": {"notes": ["At their nearest, the two edges' k-points lie 0.18 Å⁻¹ apart.", "Both edges belong to the majority spin.", "The remaining notes are on the crystal's structure and ground state.", "The crystal's relaxation moved far from the starting structure.", "The magnetic order is undecided, since the lowest states are too close to rank with confidence.", "The gap in r²SCAN+U+rVV10 may be too narrow, but a U on Mo or W can also open a gap in a crystal that is really a metal."]}, "run_times": {"this_property": ["HSE06 single point with band energies, 2 runs (10 atoms, 32 k-points, bands at 6 k-points, spin-polarised): 98 s to 1.7 min each on 16 vCPUs (Intel Xeon).", "PBEsol+U single point, 5 runs (10 atoms, 12 k-points, spin-polarised): 12 to 14 s each on 4 vCPUs (Intel Xeon), summing to 66 s.", "PBEsol+U search for the lowest filling of the orbitals (10 atoms, 12 k-points, spin-polarised, light settings): 49 s on 4 vCPUs (Intel Xeon).", "Together these used 61 vCPU-minutes."]}}